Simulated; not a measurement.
{"formula": "SrCa(CO3)2", "space_group": "C2/c", "property": "Bader charges", "method": {"name": "r²SCAN, with Bader's analysis of the density", "program": "our DFT code", "known_error": "In our tests on over 100 crystals, our DFT code's and VASP's mean charges of an element differed by 0.01 e in the median, and by about 0.3 e at most, in perchlorates, where our DFT code's match a calculation with all the electrons."}, "notes": ["A Bader charge is not an oxidation state: in a salt it's usually smaller, and in an alloy it also counts how the atoms share the space.", "Our own script averages the atoms' charges, and gives any maximum of the density on a bond between two like atoms of a non-metal or metalloid to those atoms.", "The remaining notes are on the crystal's structure and ground state.", "The gap in r²SCAN is typically 20 to 30% too narrow, by our tests."], "caution": "The crystal's structure or ground state is in some doubt; see the notes after the results.", "values": {"mean_charges_e": {"Sr": 1.7, "Ca": 1.67, "C": 2.36, "O": -1.35}, "mean_basin_volumes_Å3": {"Sr": 16.8, "Ca": 11.7, "C": 3.1, "O": 15.1}}, "structure": {"cell": {"a": 8.315, "b": 9.761, "c": 6.556, "beta": 109.87}, "sites": [["Sr", "4e", 0, 0.1485, 0.25], ["Ca", "4e", 0, 0.5958, 0.25], ["C", "8f", 0.2478, 0.1191, 0.7192], ["O", "8f", 0.1062, 0.3807, 0.1269], ["O", "8f", 0.1638, 0.2308, 0.6614], ["O", "8f", 0.1934, 0.0073, 0.6145]], "relaxed_in": "r²SCAN", "starting_structure": "a calculated one from the Alexandria database"}, "ground_state": {"method": "r²SCAN", "program": "our DFT code", "energy_above_hull_meV_per_atom": 15, "magnetic_order": "none"}, "notes_on_the_results": {"notes": ["The remaining notes are on the crystal's structure and ground state.", "Another structure of this formula, one from the Materials Project in space group Pmc2_1, lies 13 meV per atom below the crystal."]}, "run_times": {"this_property": ["Our DFT code, r²SCAN single point with Bader charges (20 atoms, 160 k-points): 10 s on 16 vCPUs (AMD EPYC)."]}}